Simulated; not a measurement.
{"formula": "C10H8O6Pb", "space_group": "C2/c", "property": "band gap under pressure", "method": {"name": "r²SCAN+rVV10, from cells of slightly less and more volume with the shape and atoms relaxed, at 0 K", "program": "dft", "known_error": "In our tests of r²SCAN on nine mostly stiff crystals without moments, the gap's dE/d ln V was on average 1.0 eV from the measured one and its dE/dP 7 meV per GPa, though a soft crystal's error per GPa can be many times that."}, "notes": ["Its molecules, chains or layers are only weakly bound to one another, so the modulus, and any slope per GPa, is rough.", "The slopes leave out spin–orbit coupling, which can change them.", "The remaining notes are on the crystal's structure and ground state.", "The gap in r²SCAN+rVV10 is typically 20 to 30% too narrow, by our tests."], "structure": {"cell": {"a": 10.048, "b": 9.712, "c": 9.966, "beta": 100.13}, "sites": [["Pb", "4e", 0, 0.2398, 0.25], ["H", "8f", 0.0995, 0.183, 0.6593], ["H", "8f", 0.1489, 0.1757, 0.923], ["H", "8f", 0.1598, 0.4271, 0.9469], ["H", "8f", 0.1746, 0.3554, 0.5346], ["C", "8f", 0.0554, 0.1028, 0.5896], ["C", "8f", 0.0832, 0.0997, 0.9578], ["C", "8f", 0.1394, 0.0032, 0.5476], ["C", "8f", 0.1816, 0.4879, 0.7467], ["C", "8f", 0.2103, 0.4901, 0.4006], ["O", "8f", 0.1198, 0.4199, 0.1707], ["O", "8f", 0.1588, 0.3608, 0.4331], ["O", "8f", 0.2224, 0.3768, 0.7042]], "relaxed_in": "r²SCAN+rVV10", "starting_structure": "a measured one from the Crystallography Open Database"}, "values": {"gap_slope_with_pressure_meV_per_GPa": -84.0, "gap_slope_with_log_volume_eV": 1.77, "least_direct_gap_slope_with_log_volume_eV": 1.06, "hydrostatic_bulk_modulus_GPa": 21.1}, "ground_state": {"method": "r²SCAN+rVV10", "program": "dft", "energy_above_hull_meV_per_atom": 173, "band_gap_eV": 4.25, "band_gap_with_spin_orbit_eV": 4.22, "magnetic_order": "none"}, "notes_on_the_results": {"notes": ["With 2% less and more volume (steps of 0.02 in ln V), and the shape and atoms relaxed, the pressure changes by +0.45 and −0.39 GPa, which is a bulk modulus of 21.1 GPa. Each 1% of volume changes a by 0.56%, b by 0.39% and c by 0.16%, and the angles too.", "The r²SCAN+rVV10 gap changes by −36 meV when squeezed and by +35 meV when stretched, so dE/d ln V is 1.77 eV and dE/dP is −84.0 meV per GPa.", "The least direct gap changes by −23 meV when squeezed and by +20 meV when stretched, so its dE/d ln V is 1.06 eV and its dE/dP is −50.3 meV per GPa."]}, "run_times": {"this_property": ["r²SCAN+rVV10 relaxation in a fixed cell, 7 runs (50 atoms, 96 k-points): from 20 s (1 step) to 65 s (8 steps) on 16 vCPUs (AMD EPYC), summing to 5.4 min.", "r²SCAN+rVV10 single point with band energies, 3 runs (50 atoms, 24 k-points, bands at 51 k-points): 13 to 17 s each on 16 vCPUs (AMD EPYC), summing to 45 s.", "Together these used 99 vCPU-minutes."]}}